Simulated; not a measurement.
{"formula": "Ba4Ag3Sn", "space_group": "Pmm2", "property": "Mössbauer parameters", "of": {"nucleus": "119Sn"}, "method": {"name": "r²SCAN", "program": "dft", "known_error": "In our tests its isomer shifts missed 27 measured ones by 0.12 mm/s on average, and its splittings were typically a quarter off, and too large for tin(II)."}, "notes": ["The parameters are for atoms at rest. Velocities are for the γ ray of 23.87 keV. The splitting has the sign of eQVzz, for the excited level's tabulated quadrupole moment Q of −132 mb (Stone, IAEA, INDC(NDS)-0833, 2021).", "The isomer shift is against CaSnO₃ or SnO₂, from the density at the nucleus by a straight line that is fitted to the measured shifts of 27 sites. How well it ranks similar crystals hasn't been tested.", "Spin–orbit coupling is left out, which can move the gradients at and beside Sn. In our tests it moved some heavy elements' by next to nothing, and Bi's in Bi₂Se₃ by over half."], "structure": {"cell": {"a": 4.938, "b": 4.976, "c": 12.199}, "sites": [["Ba", "1a", 0, 0, 0], ["Ba", "1b", 0, 0.5, 0.2786], ["Ba", "1c", 0.5, 0, 0.4995], ["Ba", "1d", 0.5, 0.5, 0.7783], ["Ag", "1a", 0, 0, 0.6978], ["Ag", "1b", 0, 0.5, 0.5764], ["Ag", "1c", 0.5, 0, 0.2005], ["Sn", "1d", 0.5, 0.5, 0.0727]], "relaxed_in": "r²SCAN", "starting_structure": "a calculated one from the Alexandria database"}, "values": {"sites": {"Sn": {"isomer_shift_mm_per_s": 1.98, "quadrupole_splitting_mm_per_s": 1.07, "Vzz_1e21_V_per_m2": -12.8, "asymmetry": 0.2, "Vzz_axis": "along a"}}}, "ground_state": {"method": "r²SCAN", "program": "dft", "energy_above_hull_meV_per_atom": 76, "magnetic_order": "none"}, "notes_on_the_results": {"notes": ["By Löwdin's projections, Sn's valence shell holds 1.43 s and 3.21 p electrons, of which the p orbital along the axis of Vzz holds 1.13 electrons, and the two across it 1.04 each on average. These counts move charge from anions to cations, so they compare only between sites with like neighbours, and to about 0.03 electron. In our tests an imbalance of under 0.2 electron followed the gradient poorly. In a few test crystals an s electron was worth about +3.6 mm/s of shift, and a p electron −0.4."]}, "run_times": {"this_property": ["r²SCAN single point with electric field gradients, 2 runs (8 atoms): 19 s (648 k-points) and 42 s (1,320 k-points) on 16 vCPUs (AMD EPYC).", "r²SCAN single point (8 atoms, 294 k-points): 62 s on 4 vCPUs (Intel Xeon).", "Together these used 20 vCPU-minutes."]}}